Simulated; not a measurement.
{"material": "amorphous SiO₂/largely crystalline HfO₂ with an oxide layer of 75% Ba and 25% Ta", "family": "dipole layers between amorphous silica and largely crystalline hafnia", "design": {"dopant": "Ta", "codopant": "Ba", "share": 75}, "added_cations_1e14_per_cm2": {"Ba": 5.44, "Ta": 1.81}, "method": "Learned potentials made this structure. NEP89 quenched the two films, and PET-MAD relaxed them, and then, with every mass set to 25 u, melted the middle of the stack at 5000 K, held it at 3200 K for 4.5 ps, cooled it to 1400 K in 9 ps and then to 100 K, and relaxed it. r²SCAN at 500 eV (PAW, Γ point, dipole correction) then relaxed it for up to 12 steps, towards 0.12 eV/Å. Atoms tagged 0 stayed where the potentials put them, and those tagged 2 moved as one body. The undoped stacks' and crystalline oxides' values were calculated beforehand in the DFT code, with the same PAW files. A threshold shift is the vacuum step of a blank, which is the same stack with a layer of HfO₂, less this stack's.", "check_against_measurements": "This method missed its check: for six elements, differences between mean shifts were 0.32 V off, where 0.25 was allowed and predicting no change gives 0.44. That supports a large change's direction, and not its size. The other quantities are unchecked. No measured shift was compared for Ba.", "limits": "There is no silicon channel, gate metal or fixed charge, and the layer was put at the interface by hand. The potentials have no explicit long-range electrostatics. PET-MAD's energies favour large dipoles more than r²SCAN's do, so it probably exaggerates differences between layers. The slab's free faces can set its gap. The melt's height is fixed by an assumed volume for each oxide, which the added thickness mostly repeats.", "note": "This is one small glass. Its step scatters from glass to glass by 0.6 to 1.2 V, depending on the layer, so only the mean of many is a prediction. A state's shares are as the DFT code divides it among the atoms, and another division would give other shares.", "zero_of_the_shifts": "The blank only adds HfO₂ to HfO₂, which should shift nothing, yet its vacuum step lies 0.26 ± 0.05 V from that of the stack with no layer, for an unknown cause. So the zero of these shifts is unsure by about that much, and those from the blank were mostly more negative than the measured ones.", "threshold_shift_of_all_cells_V": {"mean": -1.09, "standard_error": 0.079, "cells": 127, "mean_from_the_stack_with_no_layer": -0.825}, "r2SCAN": {"vacuum_step_hafnia_less_silica_eV": -0.048, "slab_gap_eV": 4.259, "highest_filled_state_shares": {"O": 0.95, "Si": 0.04, "Hf": 0.0, "Ba": 0.01, "Ta": 0.0}, "lowest_empty_state_shares": {"O": 0.7, "Si": 0.23, "Hf": 0.01, "Ba": 0.05, "Ta": 0.01}, "threshold_shift_V": -1.858, "largest_force_left_eV_per_angstrom": 0.12, "dopants": {"Ba": {"effective_coordination_number": 5.49, "oxygen_bond_angstrom": 2.701, "share_of_its_oxygens_on_Si": 0.67, "share_of_its_oxygens_on_Hf": 0.26}, "Ta": {"effective_coordination_number": 5.04, "oxygen_bond_angstrom": 1.943, "share_of_its_oxygens_on_Si": 0.4, "share_of_its_oxygens_on_Hf": 0.3}}, "Si_O_Si_bridges": 42, "oxygens_on_one_Si": 12, "O_O_bonds": 0}, "structure_from_the_learned_potentials": {"cell_angstrom": [10.5, 10.5, 30.0], "elements": "O O O O O Si O Si O O O O Si O Si O Si O Si O O O O Si O Si Si Si O Si O O O Si O Si Si O Si Si O O Si O O Si O Si O O O O O O O Si Si O O O O Si O O O O O O Si O O Si O Hf O O O O Hf Hf O O Hf O O Hf O O Hf O Hf O O O O O Hf O Hf O O O O O O O Hf O O O Hf Hf Hf O O Hf O Hf Hf O O O Hf Hf Hf O O O O O O Hf Hf Hf O O Hf O O O O O O Hf Ba O Ba O Ba Ba Ta Ba Ba O O O O Ta O O O O O", "tags": "0001011101010110011000000001011011100000001011011100110001011111101111011222212112112211212122221211222212212112211212122211112221121112111112121111111111111111111", "positions_angstrom": [[1.98, 3.914, 8.027], [7.871, 2.614, 8.145], [5.545, 5.747, 6.649], [5.288, 8.145, 10.542], [4.013, 0.08, 6.069], [0.962, 1.896, 11.981], [9.48, 5.776, 12.134], [9.969, 4.539, 11.305], [9.98, 6.447, 5.267], [8.704, 1.323, 10.285], [4.756, 4.007, 8.417], [2.23, 2.45, 12.764], [0.583, 4.335, 8.757], [6.749, 0.523, 11.854], [2.465, 8.744, 11.844], [0.914, 9.46, 9.007], [7.845, 2.907, 6.53], [10.442, 3.156, 11.967], [1.994, 0.127, 9.63], [8.814, 4.104, 6.009], [8.344, 1.584, 5.695], [6.611, 7.559, 8.326], [1.002, 4.284, 5.614], [5.262, 9.753, 6.685], [1.362, 9.98, 6.493], [8.335, 0.04, 6.217], [10.143, 5.045, 6.108], [7.913, 0.071, 10.923], [5.351, 8.254, 6.062], [4.55, 6.939, 11.394], [6.859, 1.854, 14.154], [2.798, 0.661, 8.321], [8.653, 4.088, 10.405], [5.953, 0.909, 13.232], [6.13, 7.82, 15.472], [9.176, 7.733, 5.906], [5.084, 4.227, 6.847], [10.095, 8.07, 7.203], [2.203, 3.553, 6.439], [0.196, 9.522, 7.558], [6.27, 3.27, 6.279], [4.989, 9.603, 8.272], [3.756, 2.876, 12.355], [9.394, 0.018, 7.472], [7.343, 9.574, 9.739], [4.957, 3.968, 10.051], [2.123, 1.965, 6.134], [10.24, 9.701, 12.851], [4.581, 1.517, 12.657], [6.265, 3.259, 10.535], [6.756, 10.362, 6.556], [8.835, 9.25, 5.288], [0.826, 8.744, 12.01], [3.15, 9.156, 13.207], [10.26, 2.956, 8.93], [2.582, 0.539, 6.722], [6.294, 7.138, 6.779], [2.879, 9.785, 10.654], [7.734, 7.048, 6.098], [2.941, 7.273, 11.322], [3.647, 3.257, 10.749], [6.688, 6.445, 16.226], [5.007, 7.14, 12.942], [8.135, 6.677, 17.003], [1.264, 1.287, 10.483], [10.331, 5.324, 7.71], [4.954, 5.563, 10.651], [0.606, 5.088, 10.19], [8.728, 2.729, 9.49], [4.315, 4.093, 13.206], [3.7, 4.014, 6.031], [5.996, 8.763, 9.265], [5.294, 2.374, 21.097], [1.803, 7.363, 23.205], [5.301, 0.68, 24.733], [0.053, 0.994, 22.906], [5.3, 3.487, 24.67], [3.515, 7.565, 19.073], [8.804, 2.113, 23.2], [5.461, 1.019, 19.544], [1.869, 10.081, 20.792], [1.801, 0.68, 24.728], [3.525, 3.681, 20.522], [5.286, 10.057, 20.928], [5.304, 8.74, 24.679], [5.304, 7.364, 23.209], [6.997, 2.445, 19.127], [1.858, 2.349, 21.053], [3.554, 10.029, 24.304], [1.81, 7.552, 21.072], [0.054, 10.031, 24.302], [5.241, 7.548, 21.056], [3.552, 0.995, 22.912], [8.803, 5.928, 24.73], [5.298, 5.927, 24.732], [7.057, 8.772, 22.727], [1.741, 1.092, 19.396], [0.052, 6.247, 22.91], [8.862, 1.359, 19.055], [3.669, 10.348, 18.995], [1.801, 5.927, 24.726], [3.552, 6.247, 22.91], [1.799, 3.487, 24.665], [7.052, 6.248, 22.917], [3.387, 5.055, 18.9], [3.546, 3.517, 22.715], [0.05, 4.776, 24.295], [3.236, 7.368, 15.292], [0.052, 8.767, 22.724], [7.09, 5.052, 18.939], [10.474, 3.863, 20.584], [3.549, 4.777, 24.296], [5.301, 2.113, 23.203], [0.147, 2.517, 19.097], [5.63, 0.724, 17.522], [7.054, 10.03, 24.308], [1.778, 4.864, 20.87], [1.801, 2.112, 23.196], [6.931, 8.816, 20.646], [1.806, 8.738, 24.674], [8.801, 3.489, 24.669], [0.048, 3.518, 22.712], [1.82, 6.289, 19.438], [5.187, 6.266, 19.199], [0.213, 8.858, 20.513], [3.626, 2.267, 19.045], [7.051, 3.521, 22.717], [7.053, 0.998, 22.919], [8.804, 8.739, 24.682], [8.757, 5.015, 20.767], [3.771, 9.869, 15.775], [7.051, 4.778, 24.301], [7.065, 3.805, 20.608], [3.586, 8.962, 20.548], [8.864, 7.862, 20.829], [8.807, 0.681, 24.73], [8.605, 6.326, 19.019], [10.317, 10.474, 19.425], [5.246, 4.85, 20.683], [8.81, 2.435, 21.031], [8.657, 1.303, 17.165], [3.561, 8.771, 22.723], [0.524, 7.86, 18.803], [8.804, 7.366, 23.21], [3.697, 4.84, 15.488], [5.421, 6.057, 17.209], [6.915, 4.444, 12.751], [5.727, 9.974, 13.967], [1.288, 8.89, 16.282], [6.785, 3.004, 16.537], [3.782, 0.823, 16.948], [9.62, 7.474, 10.231], [7.725, 9.942, 15.74], [6.873, 7.599, 19.102], [0.007, 5.355, 18.994], [0.268, 0.728, 12.841], [4.032, 2.365, 16.036], [4.507, 8.428, 14.462], [7.441, 10.449, 19.649], [9.922, 9.238, 14.32], [1.874, 0.753, 17.371], [6.725, 5.231, 15.176], [8.985, 9.619, 11.74]]}, "structure_after_r2SCAN": {"cell_angstrom": [10.5, 10.5, 30.0], "elements": "O O O O O Si O Si O O O O Si O Si O Si O Si O O O O Si O Si Si Si O Si O O O Si O Si Si O Si Si O O Si O O Si O Si O O O O O O O Si Si O O O O Si O O O O O O Si O O Si O Hf O O O O Hf Hf O O Hf O O Hf O O Hf O Hf O O O O O Hf O Hf O O O O O O O Hf O O O Hf Hf Hf O O Hf O Hf Hf O O O Hf Hf Hf O O O O O O Hf Hf Hf O O Hf O O O O O O Hf Ba O Ba O Ba Ba Ta Ba Ba O O O O Ta O O O O O", "tags": "0001011101010110011000000001011011100000001011011100110001011111101111011222212112112211212122221211222212212112211212122211112221121112111112121111111111111111111", "positions_angstrom": [[1.98, 3.914, 8.027], [7.871, 2.614, 8.145], [5.545, 5.747, 6.649], [5.36, 8.097, 10.534], [4.013, 0.08, 6.069], [1.008, 1.862, 11.975], [9.6, 5.775, 12.177], [10.064, 4.543, 11.329], [9.98, 6.447, 5.267], [8.69, 1.367, 10.321], [4.756, 4.007, 8.417], [2.296, 2.411, 12.733], [0.583, 4.335, 8.757], [6.728, 0.358, 11.811], [2.522, 8.642, 11.784], [0.914, 9.46, 9.007], [7.845, 2.907, 6.53], [10.496, 3.135, 11.973], [2.018, 0.096, 9.632], [8.814, 4.104, 6.009], [8.344, 1.584, 5.695], [6.611, 7.559, 8.326], [1.002, 4.284, 5.614], [5.262, 9.753, 6.685], [1.362, 9.98, 6.493], [8.335, 0.04, 6.217], [10.143, 5.045, 6.108], [7.942, 0.056, 10.883], [5.351, 8.254, 6.062], [4.625, 6.851, 11.335], [6.896, 1.645, 14.11], [2.798, 0.661, 8.321], [8.731, 4.157, 10.415], [5.966, 0.694, 13.223], [6.154, 7.542, 15.432], [9.176, 7.733, 5.906], [5.084, 4.227, 6.847], [10.095, 8.07, 7.203], [2.203, 3.553, 6.439], [0.196, 9.522, 7.558], [6.27, 3.27, 6.279], [4.989, 9.603, 8.272], [3.855, 2.733, 12.367], [9.394, 0.018, 7.472], [7.389, 9.573, 9.675], [5.08, 3.89, 10.018], [2.123, 1.965, 6.134], [10.306, 9.643, 12.772], [4.587, 1.325, 12.671], [6.447, 3.194, 10.372], [6.756, 10.362, 6.556], [8.835, 9.25, 5.288], [0.875, 8.682, 11.916], [3.181, 8.968, 13.181], [10.26, 2.956, 8.93], [2.582, 0.539, 6.722], [6.294, 7.138, 6.779], [2.919, 9.73, 10.626], [7.734, 7.048, 6.098], [3.018, 7.188, 11.221], [3.838, 3.119, 10.763], [6.768, 6.171, 16.162], [5.085, 6.991, 12.875], [8.194, 6.46, 16.951], [1.307, 1.269, 10.476], [10.331, 5.324, 7.71], [5.063, 5.471, 10.624], [0.68, 5.08, 10.19], [8.691, 2.775, 9.514], [4.457, 3.912, 13.239], [3.7, 4.014, 6.031], [6.018, 8.772, 9.256], [5.318, 2.002, 20.976], [1.847, 6.991, 23.088], [5.344, 0.308, 24.616], [0.096, 0.621, 22.789], [5.343, 3.115, 24.554], [3.554, 7.192, 18.957], [8.848, 1.741, 23.083], [5.52, 0.64, 19.448], [1.906, 9.7, 20.673], [1.844, 0.308, 24.611], [3.568, 3.298, 20.392], [5.33, 9.685, 20.831], [5.348, 8.368, 24.562], [5.348, 6.992, 23.092], [7.035, 2.09, 19.036], [1.91, 1.98, 20.936], [3.598, 9.656, 24.187], [1.848, 7.175, 20.951], [0.098, 9.658, 24.185], [5.277, 7.177, 20.941], [3.596, 0.622, 22.796], [8.847, 5.556, 24.613], [5.342, 5.554, 24.616], [7.101, 8.4, 22.611], [1.742, 0.718, 19.31], [0.096, 5.874, 22.794], [8.891, 1.009, 18.958], [3.733, 9.98, 18.901], [1.845, 5.554, 24.609], [3.596, 5.875, 22.793], [1.843, 3.115, 24.548], [7.096, 5.876, 22.8], [3.426, 4.673, 18.754], [3.59, 3.144, 22.598], [0.094, 4.404, 24.178], [3.265, 7.06, 15.164], [0.096, 8.395, 22.608], [7.16, 4.704, 18.829], [10.516, 3.506, 20.478], [3.592, 4.405, 24.18], [5.345, 1.74, 23.087], [0.188, 2.15, 18.997], [5.663, 0.407, 17.409], [7.098, 9.658, 24.192], [1.831, 4.495, 20.744], [1.845, 1.74, 23.08], [6.966, 8.455, 20.537], [1.85, 8.366, 24.557], [8.845, 3.116, 24.552], [0.091, 3.146, 22.595], [1.862, 5.912, 19.317], [5.231, 5.908, 19.094], [0.254, 8.481, 20.404], [3.66, 1.894, 18.899], [7.094, 3.149, 22.601], [7.097, 0.626, 22.802], [8.848, 8.367, 24.565], [8.804, 4.664, 20.68], [3.793, 9.541, 15.747], [7.095, 4.406, 24.184], [7.11, 3.456, 20.502], [3.628, 8.593, 20.436], [8.899, 7.486, 20.7], [8.851, 0.309, 24.613], [8.665, 5.999, 18.95], [10.329, 10.108, 19.348], [5.282, 4.481, 20.554], [8.854, 2.076, 20.913], [8.702, 1.019, 17.068], [3.605, 8.398, 22.606], [0.55, 7.487, 18.692], [8.848, 6.994, 23.093], [3.602, 4.54, 15.526], [5.488, 5.696, 17.092], [7.031, 4.221, 12.771], [5.758, 9.755, 13.945], [1.303, 8.591, 16.144], [6.8, 2.739, 16.488], [3.803, 0.527, 16.898], [9.568, 7.421, 10.207], [7.77, 9.654, 15.693], [6.884, 7.242, 19.004], [0.041, 4.974, 18.884], [0.332, 0.673, 12.822], [4.02, 2.057, 15.954], [4.546, 8.172, 14.428], [7.471, 10.084, 19.525], [9.969, 9.109, 14.211], [1.89, 0.379, 17.294], [6.946, 4.974, 15.118], [9.057, 9.613, 11.653]]}, "run_times": ["melt and quench of 2 cells with the learned potential PET-MAD, 64 runs (163 atoms): 2,052 to 5,131 s each on 4 vCPUs (AMD EPYC, Intel Xeon).", "r²SCAN relaxation, 128 runs (163 atoms): 124 to 1,197 s each on 16 vCPUs (AMD EPYC, Intel Xeon).", "HSE06 single point, 4 runs (163 atoms): 412 to 1,347 s each on 16 vCPUs (AMD EPYC, Intel Xeon)."]}